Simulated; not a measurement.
{"formula": "Cu2BeSnSe4", "space_group": "I-4", "property": "lattice thermal conductivity", "of": {"temperature_K": 600}, "method": {"name": "the phonons' Boltzmann equation with three-phonon, four-phonon and isotope scattering, and wave-like tunnelling between branches, on forces from r²SCAN", "program": "The DFT code, phono3py 4.13 and FourPhonon 1.3, with our own scripts for the force constants", "known_error": "In our test of r²SCAN near 300 K on 7 crystals with such strongly damped phonons, it was typically a factor of 1.4 from the measured value, and mostly too low."}, "notes": ["The crystal is taken as perfectly ordered, and any mixing of its elements on one kind of site, as in a solid solution, would usually lower the conductivity, and greatly if their masses differ widely.", "The conductivity is a mean over directions, for the perfect lattice as it is at 0 K, whether or not that survives to this temperature.", "The force constants were fitted to the forces in 178 randomly displaced supercells, with Born charges found by perturbation theory with r²SCAN.", "The strongest bonds set the cubic forces' share, which says little of a loosely held atom.", "The carriers' medians are weighted by the heat that each mode carries, and that of the free path needn't be the product of the other two. These medians follow whichever modes still carry the heat, so more scattering can raise them.", "Branches are counted from the lowest at each wavevector.", "The phonons' mesh has 1,210 wavevectors, and a listed mode's share of the heat is that of all its equivalent wavevectors together. The modes nearest Γ also stand for the longer waves that the mesh misses, so their shares, and those of the lowest frequencies, depend on the mesh. The four-phonon rates are sampled at random, so the lifetime and share of a mode that is scattered mostly that way can be far off.", "Tunnelling between branches is in the conductivity, and is left out of the shares of the heat and of the medians.", "The grains' walls are taken to scatter every phonon. The values by axis within one grain have the bulk crystal's tunnelling.", "An element's sites are numbered in the order in which the structure lists them.", "Wavevectors q are in the reciprocal axes of the conventional cell.", "The values leave out spin–orbit coupling.", "The remaining notes are on the crystal's structure and ground state.", "r²SCAN puts Cu's and Ag's filled d levels too high, so such a compound's gap is typically 0.6 to 1.1 eV too narrow, and can close."], "caution": "Some of these results are doubtful; see the notes after them.", "values": {"conductivity_W_per_m_K": 2.8, "conductivity_by_axis_W_per_m_K": {"a": 2.8, "b": 2.8, "c": 2.9}, "isotopically_pure_conductivity_W_per_m_K": 2.8, "conductivity_in_100_nm_grains_W_per_m_K": 1.7, "conductivity_by_axis_within_one_100_nm_grain_W_per_m_K": {"a": 1.7, "b": 1.7, "c": 1.6}, "frequency_below_which_heat_is_carried_in_100_nm_grains_cm-1": {"50%": 44, "90%": 75}, "percent_of_heat_by_the_lowest_three_branches_in_100_nm_grains": 86, "lattice_thermal_diffusivity_mm2_per_s": 1.5, "isochoric_heat_capacity_MJ_per_m3_K": 1.88, "heat_carriers": {"median_free_path_nm": 54, "median_speed_km_per_s": 2.2, "median_lifetime_ps": 19, "percent_of_heat_capacity_that_carries_half_the_heat": 0.38}, "frequency_below_which_heat_is_carried_cm-1": {"50%": 34, "90%": 60}, "percent_of_heat_by_frequency_cm-1": {"0 to 20": 21, "20 to 30": 24, "30 to 40": 15, "40 to 50": 17, "50 to 60": 14, "60 to 70": 3, "70 to 80": 3, "over 80": 5}, "percent_of_heat_by_branch": {"1": 37, "2": 31, "3": 23, "4": 1, "5": 2, "6": 2, "7 to 24": 4}, "modes_that_carry_the_most_heat": [{"branch": 3, "at": "q = (1/11, 0, 0)", "equivalent_wavevectors": 4, "frequency_cm-1": 22, "speed_km_per_s": 4.1, "lifetime_ps": 56, "percent_of_heat": 5.0}, {"branch": 2, "at": "q = (1/11, 0, 0)", "equivalent_wavevectors": 4, "frequency_cm-1": 15, "speed_km_per_s": 2.6, "lifetime_ps": 120, "percent_of_heat": 4.4}, {"branch": 1, "at": "q = (1/11, 0, 1/5)", "equivalent_wavevectors": 8, "frequency_cm-1": 15, "speed_km_per_s": 1.9, "lifetime_ps": 130, "percent_of_heat": 4.4}, {"branch": 1, "at": "q = (1/11, 0, 0)", "equivalent_wavevectors": 4, "frequency_cm-1": 14, "speed_km_per_s": 2.6, "lifetime_ps": 99, "percent_of_heat": 3.6}, {"branch": 3, "at": "q = (1/11, 0, 1/5)", "equivalent_wavevectors": 8, "frequency_cm-1": 36, "speed_km_per_s": 4.2, "lifetime_ps": 20, "percent_of_heat": 3.5}, {"branch": 3, "at": "q = (0, 0, 1/5)", "equivalent_wavevectors": 2, "frequency_cm-1": 25, "speed_km_per_s": 4.1, "lifetime_ps": 61, "percent_of_heat": 3.1}, {"branch": 2, "at": "q = (0, 0, 1/5)", "equivalent_wavevectors": 2, "frequency_cm-1": 16, "speed_km_per_s": 2.5, "lifetime_ps": 150, "percent_of_heat": 3.0}, {"branch": 1, "at": "q = (0, 0, 1/5)", "equivalent_wavevectors": 2, "frequency_cm-1": 16, "speed_km_per_s": 2.5, "lifetime_ps": 150, "percent_of_heat": 3.0}], "heat_capacity_weighted_anharmonic_linewidth_percent_of_frequency": 5.2, "that_linewidth_without_four_phonon_scattering_percent": 2.6, "cubic_forces_at_classical_thermal_displacements_percent_of_harmonic": 30, "four_phonon_percent_of_heat_carrying_phonons_scattering": 23, "tunnelling_percent_of_conductivity": 6}, "structure": {"cell": {"a": 5.593, "c": 11.016}, "sites": [["Cu", "2a", 0, 0, 0], ["Cu", "2c", 0, 0.5, 0.25], ["Be", "2b", 0, 0, 0.5], ["Sn", "2d", 0, 0.5, 0.75], ["Se", "8g", 0.224, 0.2507, 0.3871]], "relaxed_in": "r²SCAN", "starting_structure": "a calculated one, made by putting other elements into a structure from the Materials Project or the Crystallography Open Database and relaxing it with the learned potential PET-OMat"}, "ground_state": {"method": "r²SCAN", "program": "dft", "energy_above_hull_meV_per_atom": 18, "magnetic_order": "none"}, "notes_on_the_results": {"notes": ["The conductivity would be 33% higher without four-phonon scattering, and unchanged in the relaxation-time approximation.", "Our own correction for the longest sound waves, which phono3py's mesh samples poorly, gives 16% of the conductivity.", "Tunnelling isn't calculated again for the mean values without four-phonon scattering, with one isotope of each element and in grains, but is held at 0.16 W/(m K).", "By the fitted force constants, the lowest optical mode at Γ is 66 cm⁻¹, moving the atoms mostly perpendicular to c, with 52% of its kinetic energy on Cu (32% on Cu1 and 20% on Cu2) and 37% on Se; and the lowest mode of the waves that double the cell, at q = (1/2, 1/2, 0), is 53 cm⁻¹, moving the atoms mostly perpendicular to c, with 40% of its kinetic energy on Se, 33% on Cu (28% on Cu2) and 27% on Sn.", "At 600 K its phonons are strongly damped. Heat then also shifts their frequencies, which is left out, and can change the value by a third or more.", "A separate calculation of its harmonic spectrum, by frozen waves, found no imaginary mode at its own wavevectors."]}, "run_times": {"this_property": ["Drawing of randomly displaced supercells: 2 s on 4 vCPUs (AMD EPYC).", "r²SCAN single point, 182 runs: from 16 s (24 atoms, 32 k-points) to 83 s (40 atoms, 60 k-points) on 16 vCPUs (AMD EPYC), summing to 1.7 h.", "r²SCAN DFPT permittivity and Born charges with their ground state (8 atoms, 245 k-points, further k-points of its own for the field's response): 88 s on 16 vCPUs (AMD EPYC).", "phono3py and FourPhonon, phonon Boltzmann transport with three-phonon scattering and randomly sampled four-phonon processes, after a fit of force constants to given forces (8 atoms, 1,210 three-phonon q-points): 3.1 min on 16 vCPUs (AMD EPYC).", "Together these used 28 vCPU-hours."]}}